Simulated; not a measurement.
{"formula": "YbGa4", "space_group": "C2/m", "property": "relaxed structure and formation energy", "method": {"name": "r²SCAN", "program": "dft", "known_error": "On alloys and other crystals with few anions or none in our tests, it missed measured formation enthalpies by 0.05 eV per atom and volumes by 1.5% on average."}, "notes": ["A learned potential took the relaxation's first steps, and DFT finished it. No distortion of lower symmetry was looked for, except any that an order of spins or orbitals brings, so the crystal may be unstable against one.", "The values with spin–orbit coupling rest on a further run, with no atom moved. All the others leave it out.", "The hull is built from a list of measured and predicted phases of these elements, in the same method. Most of those were relaxed by a learned potential and then loosely by DFT, which in a few left the potential's cell as it was.", "The states at the Fermi level are averaged over about 0.1 eV.", "A label such as Ga1 counts that element's sites, in the structure's order.", "The formation energy is relative to fcc Yb and α-Ga.", "r²SCAN binds trivalent Yb too weakly, by about 0.6 eV for each Yb atom beyond its usual error, and divalent YbCl₂ by 0.4, in our tests against measurement. It also puts Yb's filled 4f levels too high, which narrows the gap of a compound of divalent Yb or closes it."], "caution": "Some of these results are doubtful; see the notes after them.", "structure": {"cell": {"a": 6.074, "b": 6.045, "c": 6.025, "beta": 119.03}, "sites": [["Yb", "2a", 0, 0, 0], ["Ga", "4h", 0, 0.2313, 0.5], ["Ga", "4i", 0.4056, 0, 0.7702]], "relaxed_in": "r²SCAN", "before_relaxation": {"source": "a measured one from the Crystallography Open Database", "space_group": "C2/m", "cell": {"a": 6.129, "b": 6.11, "c": 6.097, "beta": 119.05}, "sites": [["Yb", "2a", 0, 0, 0], ["Ga", "4h", 0, 0.2378, 0.5], ["Ga", "4i", 0.3993, 0, 0.7692]]}}, "values": {"formation_energy_eV_per_atom": -0.426, "energy_above_hull_meV_per_atom": 0, "cohesive_energy_eV_per_atom": 3.1, "band_gap_eV": 0.0, "states_at_fermi_level_per_eV_per_atom": 0.24, "unenhanced_sommerfeld_coefficient_mJ_per_K2_per_mol_of_atoms": 0.56, "density_g_per_cm3": 7.76, "volume_Å3_per_atom": 19.34, "magnetic_order": "none", "formation_energy_with_spin_orbit_eV_per_atom": -0.417, "band_gap_with_spin_orbit_eV": 0.0, "states_at_fermi_level_with_spin_orbit_per_eV_per_atom": 0.37, "dimensions_of_bonding": 3, "is_polar": false, "nearest_neighbours_Å": {"Ga–Ga": 2.43, "Yb–Ga": 3.18}, "neighbours": {"Yb": "16 Ga at 3.18 to 3.47 Å", "Ga1": "8 Ga at 2.55 to 3.25 Å and 4 Yb (2 at 3.32 and 2 at 3.47 Å) [distorted cuboctahedron]", "Ga2": "5 Ga (1 at 2.43, 2 at 2.55 and 2 at 2.60 Å) and 4 Yb (1 at 3.18, 2 at 3.26 and 1 at 3.36 Å)"}, "lowest_mixture_of_other_formulas": [{"formula": "YbGa6", "space_group": "P2/c", "share_of_atoms": 0.7, "formation_energy_eV_per_atom": -0.313, "structure_is_by_analogy": true}, {"formula": "YbGa2", "space_group": "P6_3/mmc", "share_of_atoms": 0.3, "formation_energy_eV_per_atom": -0.668, "structure_is_from": "the Materials Project"}], "energy_above_that_mixture_meV_per_atom": -7}, "measured": ["Measured at an unlisted temperature: a = 6.129 Å, b = 6.110 Å, c = 6.097 Å and β = 119.05° (Tillard and Belin, Inorganic Chemistry, 2009; COD 4303252). The relaxed volume is 3.1% smaller. In the measured cell, the relaxed fractional coordinates put every atom within 0.04 Å of its measured place.", "Measured: volume 19.96 Å³/atom (293 K, diffraction)."], "notes_on_the_results": {"notes": ["Another structure of this formula, one from the Materials Project in space group I4/mmm, lies 2 meV per atom above the crystal, which counts as a tie, and has nearly the same volume.", "The relaxed crystal is itself among the listed phases, one from the Materials Project, and the Materials Project or the COD lists a sample in its space group.", "No moments survive from a start with parallel spins.", "Its electrons could fill whole bands, but these overlap the next by at least 0.78 eV."]}, "run_times": {"relaxation_and_ground_state": ["r²SCAN single point, 3 runs (5 atoms): from 13 s (360 k-points, light settings) to 32 s (360 k-points, spin-polarised, light settings) on 4 vCPUs (AMD EPYC), summing to 62 s.", "r²SCAN relaxation, 2 runs (5 atoms): 52 s (360 k-points, 11 steps) and 73 s (896 k-points, 10 steps) on 16 vCPUs (AMD EPYC).", "r²SCAN single point with band energies, 2 runs (5 atoms, 567 k-points): 16 s (bands at 698 k-points) and 24 s (bands at 2,223 k-points) on 16 vCPUs (AMD EPYC).", "r²SCAN single point with band energies, 2 runs (5 atoms, 567 k-points): 19 s (bands at 34 k-points) and 20 s (bands at 84 k-points) on 4 vCPUs (AMD EPYC).", "r²SCAN single point with density of states (5 atoms, 180 k-points, 1,440-point k-mesh for the density of states): 21 s on 4 vCPUs (AMD EPYC).", "r²SCAN+SOC single point with density of states (5 atoms, 180 k-points, 1,440-point k-mesh for the density of states): 53 s on 16 vCPUs (AMD EPYC).", "Together these used 66 vCPU-minutes."]}}